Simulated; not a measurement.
{"material": "amorphous Si₀.₈Y₀.₂O₁.₆₃N₀.₁₈ on GaN", "family": "amorphous insulators on GaN and silicon carbide", "design": {"channel": "GaN", "host": "Si", "guest": "Y", "share": 0.2, "nitrogen": 0.1}, "what": "one periodic stack of amorphous Si₀.₈Y₀.₂O₁.₆₃N₀.₁₈ and GaN(0001), with two interfaces", "formula": "Ga120Y9H18N129O81Si36", "method": "Quenched from the melt with the learned potential PET-MAD, and partly relaxed in r²SCAN with the channel's inner planes held. The barriers use this stack's line-up, HSE06 edges for the channel, and dielectric-dependent PBE0 edges for the vibrating glass. The channel is two mirrored halves, whose backs are capped with hydrogen and face each other across a gap.", "check_against_measurements": {"summary": "Barriers for holes were compared with 18 photoemission values from three groups, mostly of simple oxides on GaN. A change of insulator within one group's values was 0.63 eV off, against 1.03 eV for predicting no change, but among the metal oxides alone it was hardly better than predicting no change. Barriers for electrons failed the same check (1.6 eV off, no better than no change), and oxynitrides, the interface's own dipole and the other properties are unchecked.", "properties": {"barrier for holes": {"bar": "missed, with an error in a change of 0.63 eV, where 0.5 was allowed and predicting no change gives 1.03", "least_change_taken_as_resolved": "0.65 eV"}}, "failed": {"barrier for electrons": "an error in a change of 1.63 eV, against a bar of 0.50 and 1.60 for predicting no change"}}, "known_limit": "Against 12 measured cases on GaN and SiC, ten of this method's conduction edges were within about 0.8 eV, as often high as low. MgO's was about 3 eV too low, and that of an oxide of Al and Ti 1.5 eV too high. So a change in the barrier for electrons between insulators was no better than predicting none.", "caveats": ["By our own rule, a cell is partly crystallised if its cations' strongest Bragg peak is over half a perfect crystal's. Glassy ones have 0.15 to 0.4 of it, and some lie between.", "The hybrid's gaps of these glasses can miss those of real films by about 2 eV either way. Silica's is 9.9 eV against a measured 8.9 (Afanas'ev and Stesmans, 2000), and MgO's barriers on GaN are 2.3 eV for holes and 0.1 for electrons, against a measured 1.2 and 2.8 (Supardan and colleagues, 2019)."], "against_photoemission": "This very pair wasn't compared. In the check's SiO₂ on GaN, the barrier for holes is within 0.1 eV of the median of 2 series of measurements (whose values span 1.2 eV). Nitrogen moves the valence edge, and this design may miss by another amount.", "quench_ps": 13.8, "partly_crystallised": false, "strongest_bragg_peak_of_the_cations": 0.196, "barriers_ev": {"electrons": 3.404, "holes": 1.007}, "r2scan_gap_at_one_k_point_ev": 1.514, "largest_force_left_ev_angstrom": 0.061, "structure_from_learned_potential": {"lattice_angstrom": [[9.567, 5.524, 0.0], [-9.567, 5.524, 0.0], [0.0, 0.0, 48.51]], "sites_fractional": [["Ga", 0.9984, 0.4942, 0.5805], ["Ga", 0.1781, 0.8421, 0.5799], ["Ga", 0.9873, 0.9838, 0.5724], ["Ga", 0.1504, 0.311, 0.5783], ["Ga", 0.3297, 0.6508, 0.5803], ["Ga", 0.3436, 0.1723, 0.578], ["Ga", 0.5055, 0.5015, 0.5807], ["Ga", 0.6826, 0.8418, 0.5794], ["Ga", 0.5199, 0.9959, 0.5768], ["Ga", 0.6724, 0.3381, 0.5782], ["Ga", 0.8434, 0.6655, 0.58], ["Ga", 0.8439, 0.1627, 0.5774], ["N", 0.1693, 0.6663, 0.5686], ["N", 0.3499, 0.0046, 0.5665], ["N", 0.1643, 0.1542, 0.5655], ["N", 0.3265, 0.4834, 0.5672], ["N", 0.4975, 0.8171, 0.5661], ["N", 0.508, 0.3396, 0.5645], ["N", 0.6753, 0.6683, 0.5667], ["N", 0.832, 0.002, 0.5604], ["N", 0.6764, 0.1712, 0.5658], ["N", 0.84, 0.4997, 0.5644], ["N", 0.0091, 0.8282, 0.5645], ["N", 0.003, 0.3362, 0.564], ["Ga", 0.1664, 0.666, 0.5263], ["Ga", 0.3354, 0.0007, 0.5253], ["Ga", 0.1671, 0.1662, 0.5246], ["Ga", 0.3329, 0.4977, 0.5258], ["Ga", 0.4996, 0.8301, 0.5252], ["Ga", 0.502, 0.3354, 0.5248], ["Ga", 0.6683, 0.6668, 0.526], ["Ga", 0.8318, 0.0003, 0.5222], ["Ga", 0.6685, 0.1684, 0.525], ["Ga", 0.8344, 0.5001, 0.525], ["Ga", 0.0007, 0.8306, 0.5244], ["Ga", 0.0002, 0.3343, 0.5244], ["N", 0.0, 0.5, 0.5117], ["N", 0.1667, 0.8333, 0.5117], ["N", 0.0, 0.0, 0.5117], ["N", 0.1667, 0.3333, 0.5117], ["N", 0.3333, 0.6667, 0.5117], ["N", 0.3333, 0.1667, 0.5117], ["N", 0.5, 0.5, 0.5117], ["N", 0.6667, 0.8333, 0.5117], ["N", 0.5, 0.0, 0.5117], ["N", 0.6667, 0.3333, 0.5117], ["N", 0.8333, 0.6667, 0.5117], ["N", 0.8333, 0.1667, 0.5117], ["Ga", 0.0, 0.5, 0.4713], ["Ga", 0.1667, 0.8333, 0.4713], ["Ga", 0.0, 0.0, 0.4713], ["Ga", 0.1667, 0.3333, 0.4713], ["Ga", 0.3333, 0.6667, 0.4713], ["Ga", 0.3333, 0.1667, 0.4713], ["Ga", 0.5, 0.5, 0.4713], ["Ga", 0.6667, 0.8333, 0.4713], ["Ga", 0.5, 0.0, 0.4713], ["Ga", 0.6667, 0.3333, 0.4713], ["Ga", 0.8333, 0.6667, 0.4713], ["Ga", 0.8333, 0.1667, 0.4713], ["N", 0.1667, 0.6667, 0.4581], ["N", 0.3333, 1.0, 0.4581], ["N", 0.1667, 0.1667, 0.4581], ["N", 0.3333, 0.5, 0.4581], ["N", 0.5, 0.8333, 0.4581], ["N", 0.5, 0.3333, 0.4581], ["N", 0.6667, 0.6667, 0.4581], ["N", 0.8333, 1.0, 0.4581], ["N", 0.6667, 0.1667, 0.4581], ["N", 0.8333, 0.5, 0.4581], ["N", 0.0, 0.8333, 0.4581], ["N", 1.0, 0.3333, 0.4581], ["Ga", 0.1667, 0.6667, 0.4178], ["Ga", 0.3333, 1.0, 0.4178], ["Ga", 0.1667, 0.1667, 0.4178], ["Ga", 0.3333, 0.5, 0.4178], ["Ga", 0.5, 0.8333, 0.4178], ["Ga", 0.5, 0.3333, 0.4178], ["Ga", 0.6667, 0.6667, 0.4178], ["Ga", 0.8333, 1.0, 0.4178], ["Ga", 0.6667, 0.1667, 0.4178], ["Ga", 0.8333, 0.5, 0.4178], ["Ga", 0.0, 0.8333, 0.4178], ["Ga", 1.0, 0.3333, 0.4178], ["N", 0.0, 0.5, 0.4046], ["N", 0.1667, 0.8333, 0.4046], ["N", 0.0, 0.0, 0.4046], ["N", 0.1667, 0.3333, 0.4046], ["N", 0.3333, 0.6667, 0.4046], ["N", 0.3333, 0.1667, 0.4046], ["N", 0.5, 0.5, 0.4046], ["N", 0.6667, 0.8333, 0.4046], ["N", 0.5, 0.0, 0.4046], ["N", 0.6667, 0.3333, 0.4046], ["N", 0.8333, 0.6667, 0.4046], ["N", 0.8333, 0.1667, 0.4046], ["Ga", 0.0, 0.5, 0.3642], ["Ga", 0.1667, 0.8333, 0.3642], ["Ga", 0.0, 0.0, 0.3642], ["Ga", 0.1667, 0.3333, 0.3642], ["Ga", 0.3333, 0.6667, 0.3642], ["Ga", 0.3333, 0.1667, 0.3642], ["Ga", 0.5, 0.5, 0.3642], ["Ga", 0.6667, 0.8333, 0.3642], ["Ga", 0.5, 0.0, 0.3642], ["Ga", 0.6667, 0.3333, 0.3642], ["Ga", 0.8333, 0.6667, 0.3642], ["Ga", 0.8333, 0.1667, 0.3642], ["N", 0.1667, 0.6667, 0.351], ["N", 0.3333, 1.0, 0.351], ["N", 0.1667, 0.1667, 0.351], ["N", 0.3333, 0.5, 0.351], ["N", 0.5, 0.8333, 0.351], ["N", 0.5, 0.3333, 0.351], ["N", 0.6667, 0.6667, 0.351], ["N", 0.8333, 1.0, 0.351], ["N", 0.6667, 0.1667, 0.351], ["N", 0.8333, 0.5, 0.351], ["N", 0.0, 0.8333, 0.351], ["N", 1.0, 0.3333, 0.351], ["H", 0.3333, 1.0, 0.33], ["H", 0.1667, 0.1667, 0.33], ["H", 0.3333, 0.5, 0.33], ["H", 0.5, 0.8333, 0.33], ["H", 0.6667, 0.6667, 0.33], ["H", 0.6667, 0.1667, 0.33], ["H", 0.8333, 0.5, 0.33], ["H", 0.0, 0.8333, 0.33], ["H", 1.0, 0.3333, 0.33], ["Ga", 0.9995, 0.5014, 0.0033], ["Ga", 0.1694, 0.8364, 0.0009], ["Ga", 0.0018, 0.0019, 0.9976], ["Ga", 0.1689, 0.3386, 0.9997], ["Ga", 0.3332, 0.669, 0.0006], ["Ga", 0.3359, 0.1735, 0.9953], ["Ga", 0.5047, 0.5032, 0.0008], ["Ga", 0.6702, 0.8327, 0.0047], ["Ga", 0.5048, 0.0016, 0.0013], ["Ga", 0.6657, 0.334, 0.003], ["Ga", 0.8376, 0.671, 0.0006], ["Ga", 0.8354, 0.1645, 0.0007], ["N", 0.1674, 0.6697, 0.0141], ["N", 0.3373, 0.0063, 0.0113], ["N", 0.1694, 0.1715, 0.0112], ["N", 0.3358, 0.5034, 0.0126], ["N", 0.4975, 0.8322, 0.0145], ["N", 0.4978, 0.3324, 0.014], ["N", 0.671, 0.6655, 0.0145], ["N", 0.8407, 0.0024, 0.0147], ["N", 0.6696, 0.1683, 0.0138], ["N", 0.8337, 0.5024, 0.0139], ["N", 0.0036, 0.8372, 0.0136], ["N", 0.0009, 0.3332, 0.0134], ["Ga", 0.1674, 0.6679, 0.0542], ["Ga", 0.334, 0.0022, 0.0527], ["Ga", 0.1673, 0.1668, 0.0523], ["Ga", 0.3336, 0.5002, 0.0534], ["Ga", 0.4989, 0.8329, 0.0543], ["Ga", 0.4983, 0.3322, 0.0536], ["Ga", 0.6673, 0.6656, 0.0543], ["Ga", 0.836, 0.0011, 0.0541], ["Ga", 0.6673, 0.1666, 0.054], ["Ga", 0.8332, 0.5009, 0.0542], ["Ga", 0.0003, 0.8345, 0.0535], ["Ga", 0.0002, 0.3323, 0.0538], ["N", 0.0, 0.5, 0.0667], ["N", 0.1667, 0.8333, 0.0667], ["N", 0.0, 0.0, 0.0667], ["N", 0.1667, 0.3333, 0.0667], ["N", 0.3333, 0.6667, 0.0667], ["N", 0.3333, 0.1667, 0.0667], ["N", 0.5, 0.5, 0.0667], ["N", 0.6667, 0.8333, 0.0667], ["N", 0.5, 0.0, 0.0667], ["N", 0.6667, 0.3333, 0.0667], ["N", 0.8333, 0.6667, 0.0667], ["N", 0.8333, 0.1667, 0.0667], ["Ga", 0.0, 0.5, 0.1071], ["Ga", 0.1667, 0.8333, 0.1071], ["Ga", 0.0, 0.0, 0.1071], ["Ga", 0.1667, 0.3333, 0.1071], ["Ga", 0.3333, 0.6667, 0.1071], ["Ga", 0.3333, 0.1667, 0.1071], ["Ga", 0.5, 0.5, 0.1071], ["Ga", 0.6667, 0.8333, 0.1071], ["Ga", 0.5, 0.0, 0.1071], ["Ga", 0.6667, 0.3333, 0.1071], ["Ga", 0.8333, 0.6667, 0.1071], ["Ga", 0.8333, 0.1667, 0.1071], ["N", 0.1667, 0.6667, 0.1203], ["N", 0.3333, 1.0, 0.1203], ["N", 0.1667, 0.1667, 0.1203], ["N", 0.3333, 0.5, 0.1203], ["N", 0.5, 0.8333, 0.1203], ["N", 0.5, 0.3333, 0.1203], ["N", 0.6667, 0.6667, 0.1203], ["N", 0.8333, 1.0, 0.1203], ["N", 0.6667, 0.1667, 0.1203], ["N", 0.8333, 0.5, 0.1203], ["N", 0.0, 0.8333, 0.1203], ["N", 1.0, 0.3333, 0.1203], ["Ga", 0.1667, 0.6667, 0.1606], ["Ga", 0.3333, 1.0, 0.1606], ["Ga", 0.1667, 0.1667, 0.1606], ["Ga", 0.3333, 0.5, 0.1606], ["Ga", 0.5, 0.8333, 0.1606], ["Ga", 0.5, 0.3333, 0.1606], ["Ga", 0.6667, 0.6667, 0.1606], ["Ga", 0.8333, 1.0, 0.1606], ["Ga", 0.6667, 0.1667, 0.1606], ["Ga", 0.8333, 0.5, 0.1606], ["Ga", 0.0, 0.8333, 0.1606], ["Ga", 1.0, 0.3333, 0.1606], ["N", 0.0, 0.5, 0.1738], ["N", 0.1667, 0.8333, 0.1738], ["N", 0.0, 0.0, 0.1738], ["N", 0.1667, 0.3333, 0.1738], ["N", 0.3333, 0.6667, 0.1738], ["N", 0.3333, 0.1667, 0.1738], ["N", 0.5, 0.5, 0.1738], ["N", 0.6667, 0.8333, 0.1738], ["N", 0.5, 0.0, 0.1738], ["N", 0.6667, 0.3333, 0.1738], ["N", 0.8333, 0.6667, 0.1738], ["N", 0.8333, 0.1667, 0.1738], ["Ga", 0.0, 0.5, 0.2142], ["Ga", 0.1667, 0.8333, 0.2142], ["Ga", 0.0, 0.0, 0.2142], ["Ga", 0.1667, 0.3333, 0.2142], ["Ga", 0.3333, 0.6667, 0.2142], ["Ga", 0.3333, 0.1667, 0.2142], ["Ga", 0.5, 0.5, 0.2142], ["Ga", 0.6667, 0.8333, 0.2142], ["Ga", 0.5, 0.0, 0.2142], ["Ga", 0.6667, 0.3333, 0.2142], ["Ga", 0.8333, 0.6667, 0.2142], ["Ga", 0.8333, 0.1667, 0.2142], ["N", 0.1667, 0.6667, 0.2273], ["N", 0.3333, 1.0, 0.2273], ["N", 0.1667, 0.1667, 0.2273], ["N", 0.3333, 0.5, 0.2273], ["N", 0.5, 0.8333, 0.2273], ["N", 0.5, 0.3333, 0.2273], ["N", 0.6667, 0.6667, 0.2273], ["N", 0.8333, 1.0, 0.2273], ["N", 0.6667, 0.1667, 0.2273], ["N", 0.8333, 0.5, 0.2273], ["N", 0.0, 0.8333, 0.2273], ["N", 1.0, 0.3333, 0.2273], ["H", 0.3333, 1.0, 0.2484], ["H", 0.1667, 0.1667, 0.2484], ["H", 0.3333, 0.5, 0.2484], ["H", 0.5, 0.8333, 0.2484], ["H", 0.6667, 0.6667, 0.2484], ["H", 0.6667, 0.1667, 0.2484], ["H", 0.8333, 0.5, 0.2484], ["H", 0.0, 0.8333, 0.2484], ["H", 1.0, 0.3333, 0.2484], ["O", 0.284, 0.6515, 0.9623], ["Y", 0.1604, 0.1831, 0.934], ["Y", 0.1582, 0.6432, 0.6486], ["N", 0.0288, 0.9907, 0.9591], ["O", 0.1001, 0.5299, 0.6868], ["O", 0.059, 0.6909, 0.8205], ["O", 0.2486, 0.2967, 0.8488], ["O", 0.2273, 0.4277, 0.7999], ["O", 0.0231, 0.2694, 0.8908], ["O", 0.884, 0.843, 0.6913], ["O", 0.003, 0.4912, 0.9648], ["O", 0.2916, 0.1042, 0.6566], ["Si", 0.1605, 0.2667, 0.742], ["N", 0.9707, 0.4507, 0.6215], ["Y", 0.6252, 0.3567, 0.6971], ["O", 0.7854, 0.085, 0.8817], ["O", 0.7237, 0.3389, 0.739], ["Si", 0.8549, 0.0666, 0.7585], ["O", 0.6594, 0.9342, 0.9232], ["Y", 0.6066, 0.3516, 0.7768], ["Si", 0.0567, 0.3337, 0.7919], ["O", 0.811, 0.9871, 0.6487], ["N", 0.4125, 0.0386, 0.8434], ["Si", 0.4566, 0.9748, 0.7143], ["O", 0.2631, 0.9327, 0.8961], ["Y", 0.0397, 0.1576, 0.8555], ["O", 0.8087, 0.1242, 0.9636], ["Si", 0.5441, 0.7453, 0.8473], ["Si", 0.8309, 0.4887, 0.6299], ["Si", 0.0188, 0.838, 0.9509], ["O", 0.612, 0.1162, 0.7076], ["Si", 0.7869, 0.8602, 0.7132], ["Si", 0.521, 0.3598, 0.9518], ["O", 0.6402, 0.7979, 0.8202], ["O", 0.4716, 0.577, 0.8486], ["Si", 0.4979, 0.9663, 0.8291], ["O", 0.3655, 0.2455, 0.612], ["O", 0.1303, 0.8208, 0.6649], ["O", 0.4768, 0.293, 0.7329], ["O", 0.1193, 0.6537, 0.8739], ["O", 0.7769, 0.5679, 0.7717], ["Si", 0.8018, 0.6437, 0.7422], ["O", 0.5067, 0.3448, 0.6628], ["O", 0.8923, 0.6433, 0.6157], ["O", 0.2147, 0.8862, 0.6174], ["O", 0.5569, 0.9246, 0.6549], ["O", 0.1175, 0.307, 0.7122], ["O", 0.7372, 0.5597, 0.7133], ["Si", 0.5152, 0.3462, 0.8907], ["O", 0.3428, 0.0272, 0.7153], ["O", 0.309, 0.384, 0.646], ["N", 0.0259, 0.2005, 0.7669], ["Si", 0.8697, 0.2515, 0.89], ["N", 0.9529, 0.2415, 0.8202], ["O", 0.8645, 0.0149, 0.7275], ["Si", 0.4095, 0.0394, 0.8767], ["Si", 0.2126, 0.6064, 0.8913], ["O", 0.5302, 0.5005, 0.9637], ["O", 0.4688, 0.4241, 0.789], ["Y", 0.8359, 0.4811, 0.9358], ["O", 0.2425, 0.5032, 0.8737], ["O", 0.8665, 0.5688, 0.8588], ["O", 0.1597, 0.3689, 0.9594], ["Si", 0.5152, 0.8053, 0.6786], ["O", 0.2925, 0.4174, 0.7511], ["Si", 0.104, 0.9103, 0.8921], ["O", 0.4714, 0.6643, 0.7791], ["Si", 0.6775, 0.9755, 0.9549], ["N", 0.975, 0.1847, 0.6113], ["O", 0.4037, 0.8384, 0.6942], ["O", 0.6599, 0.3524, 0.9648], ["N", 0.3607, 0.2162, 0.9562], ["O", 0.0573, 0.997, 0.6368], ["O", 0.4345, 0.6512, 0.6642], ["O", 0.6719, 0.0723, 0.8329], ["Si", 0.7516, 0.2208, 0.728], ["O", 0.4332, 0.1799, 0.8929], ["O", 0.521, 0.5784, 0.616], ["O", 0.6308, 0.8196, 0.8756], ["Si", 0.3497, 0.1393, 0.7387], ["Y", 0.9462, 0.693, 0.6918], ["Si", 0.0357, 0.3629, 0.6931], ["Si", 0.6938, 0.0247, 0.6379], ["O", 0.2065, 0.1461, 0.7392], ["O", 0.6889, 0.3731, 0.6153], ["O", 0.0144, 0.8035, 0.9176], ["O", 0.7645, 0.1452, 0.7548], ["O", 0.4088, 0.4067, 0.8906], ["O", 0.6511, 0.984, 0.6055], ["Y", 0.3515, 0.865, 0.934], ["Si", 0.3955, 0.5479, 0.6368], ["O", 0.7683, 0.1935, 0.641], ["O", 0.0405, 0.836, 0.8631], ["O", 0.6202, 0.39, 0.8652], ["O", 0.2306, 0.8092, 0.7711], ["O", 0.5986, 0.4049, 0.9203], ["Y", 0.0271, 0.6369, 0.7777], ["Si", 0.3695, 0.2685, 0.6448], ["O", 0.4724, 0.9196, 0.7437], ["O", 0.2965, 0.602, 0.6198], ["O", 0.97, 0.7072, 0.737], ["O", 0.8267, 0.3116, 0.8614], ["Si", 0.5861, 0.8243, 0.7902], ["Si", 0.1475, 0.5074, 0.9509], ["Si", 0.9388, 0.2876, 0.634], ["O", 0.7427, 0.9313, 0.7769], ["O", 0.8324, 0.5034, 0.6632], ["Si", 0.3715, 0.4874, 0.7806], ["O", 0.0227, 0.2992, 0.662], ["O", 0.1643, 0.8372, 0.9614], ["O", 0.517, 0.9973, 0.8934], ["Si", 0.6388, 0.9522, 0.8914], ["O", 0.6695, 0.8394, 0.9681], ["O", 0.7521, 0.7591, 0.7402], ["Si", 0.0284, 0.688, 0.8518], ["Si", 0.3412, 0.444, 0.8634], ["O", 0.1141, 0.523, 0.9189], ["O", 0.8582, 0.8946, 0.6036], ["O", 0.8776, 0.2922, 0.7057], ["Si", 0.7572, 0.4127, 0.8485], ["O", 0.3498, 0.7272, 0.9053], ["O", 0.445, 0.8145, 0.8457], ["O", 0.0155, 0.4406, 0.7785], ["O", 0.6386, 0.8291, 0.6989], ["O", 0.1038, 0.0556, 0.8944], ["Si", 0.7979, 0.2309, 0.8269], ["Si", 0.932, 0.0176, 0.6267], ["Si", 0.1752, 0.9536, 0.644], ["O", 0.53, 0.98, 0.9631], ["N", 0.7376, 0.342, 0.817], ["Si", 0.3882, 0.927, 0.7709], ["N", 0.4942, 0.9173, 0.7955], ["O", 0.8185, 0.311, 0.9141], ["O", 0.3987, 0.0875, 0.7676], ["O", 0.8859, 0.6878, 0.9624]]}, "structure_after_r2scan": {"lattice_angstrom": [[9.567, 5.524, 0.0], [-9.567, 5.524, 0.0], [0.0, 0.0, 48.51]], "sites_fractional": [["Ga", 0.9963, 0.4952, 0.5791], ["Ga", 0.1713, 0.8454, 0.5796], ["Ga", 0.9852, 0.9863, 0.5739], ["Ga", 0.1578, 0.3194, 0.5765], ["Ga", 0.3248, 0.6539, 0.5803], ["Ga", 0.3389, 0.1704, 0.5791], ["Ga", 0.5011, 0.5018, 0.5815], ["Ga", 0.6777, 0.8418, 0.5794], ["Ga", 0.5176, 0.9974, 0.5769], ["Ga", 0.6698, 0.3414, 0.5783], ["Ga", 0.841, 0.6678, 0.578], ["Ga", 0.8443, 0.1654, 0.5782], ["N", 0.1658, 0.67, 0.568], ["N", 0.3486, 0.0059, 0.5663], ["N", 0.1616, 0.1554, 0.5656], ["N", 0.3276, 0.4898, 0.5664], ["N", 0.4946, 0.8184, 0.5658], ["N", 0.5039, 0.3394, 0.5648], ["N", 0.6712, 0.6687, 0.5668], ["N", 0.8294, 0.0032, 0.561], ["N", 0.6765, 0.1744, 0.5662], ["N", 0.8371, 0.5002, 0.5635], ["N", 0.0048, 0.8321, 0.5634], ["N", 0.0039, 0.3363, 0.5639], ["Ga", 0.1662, 0.6672, 0.5263], ["Ga", 0.3357, 0.0012, 0.5255], ["Ga", 0.1665, 0.1654, 0.5247], ["Ga", 0.3335, 0.499, 0.5256], ["Ga", 0.4992, 0.8303, 0.5253], ["Ga", 0.5014, 0.3354, 0.5252], ["Ga", 0.6672, 0.6668, 0.5261], ["Ga", 0.8318, 0.0004, 0.5228], ["Ga", 0.6688, 0.1691, 0.5254], ["Ga", 0.8337, 0.4999, 0.5245], ["Ga", 0.0004, 0.8319, 0.524], ["Ga", 0.0, 0.334, 0.5243], ["N", 0.0, 0.5, 0.5117], ["N", 0.1667, 0.8333, 0.5117], ["N", 0.0, 0.0, 0.5117], ["N", 0.1667, 0.3333, 0.5117], ["N", 0.3333, 0.6667, 0.5117], ["N", 0.3333, 0.1667, 0.5117], ["N", 0.5, 0.5, 0.5117], ["N", 0.6667, 0.8333, 0.5117], ["N", 0.5, 0.0, 0.5117], ["N", 0.6667, 0.3333, 0.5117], ["N", 0.8333, 0.6667, 0.5117], ["N", 0.8333, 0.1667, 0.5117], ["Ga", 0.0, 0.5, 0.4713], ["Ga", 0.1667, 0.8333, 0.4713], ["Ga", 0.0, 0.0, 0.4713], ["Ga", 0.1667, 0.3333, 0.4713], ["Ga", 0.3333, 0.6667, 0.4713], ["Ga", 0.3333, 0.1667, 0.4713], ["Ga", 0.5, 0.5, 0.4713], ["Ga", 0.6667, 0.8333, 0.4713], ["Ga", 0.5, 0.0, 0.4713], ["Ga", 0.6667, 0.3333, 0.4713], ["Ga", 0.8333, 0.6667, 0.4713], ["Ga", 0.8333, 0.1667, 0.4713], ["N", 0.1667, 0.6667, 0.4581], ["N", 0.3333, 1.0, 0.4581], ["N", 0.1667, 0.1667, 0.4581], ["N", 0.3333, 0.5, 0.4581], ["N", 0.5, 0.8333, 0.4581], ["N", 0.5, 0.3333, 0.4581], ["N", 0.6667, 0.6667, 0.4581], ["N", 0.8333, 1.0, 0.4581], ["N", 0.6667, 0.1667, 0.4581], ["N", 0.8333, 0.5, 0.4581], ["N", 0.0, 0.8333, 0.4581], ["N", 1.0, 0.3333, 0.4581], ["Ga", 0.1667, 0.6667, 0.4178], ["Ga", 0.3333, 1.0, 0.4178], ["Ga", 0.1667, 0.1667, 0.4178], ["Ga", 0.3333, 0.5, 0.4178], ["Ga", 0.5, 0.8333, 0.4178], ["Ga", 0.5, 0.3333, 0.4178], ["Ga", 0.6667, 0.6667, 0.4178], ["Ga", 0.8333, 1.0, 0.4178], ["Ga", 0.6667, 0.1667, 0.4178], ["Ga", 0.8333, 0.5, 0.4178], ["Ga", 0.0, 0.8333, 0.4178], ["Ga", 1.0, 0.3333, 0.4178], ["N", 0.0, 0.5, 0.4046], ["N", 0.1667, 0.8333, 0.4046], ["N", 0.0, 0.0, 0.4046], ["N", 0.1667, 0.3333, 0.4046], ["N", 0.3333, 0.6667, 0.4046], ["N", 0.3333, 0.1667, 0.4046], ["N", 0.5, 0.5, 0.4046], ["N", 0.6667, 0.8333, 0.4046], ["N", 0.5, 0.0, 0.4046], ["N", 0.6667, 0.3333, 0.4046], ["N", 0.8333, 0.6667, 0.4046], ["N", 0.8333, 0.1667, 0.4046], ["Ga", 0.0, 0.5, 0.3642], ["Ga", 0.1667, 0.8333, 0.3642], ["Ga", 0.0, 0.0, 0.3642], ["Ga", 0.1667, 0.3333, 0.3642], ["Ga", 0.3333, 0.6667, 0.3642], ["Ga", 0.3333, 0.1667, 0.3642], ["Ga", 0.5, 0.5, 0.3642], ["Ga", 0.6667, 0.8333, 0.3642], ["Ga", 0.5, 0.0, 0.3642], ["Ga", 0.6667, 0.3333, 0.3642], ["Ga", 0.8333, 0.6667, 0.3642], ["Ga", 0.8333, 0.1667, 0.3642], ["N", 0.1667, 0.6667, 0.351], ["N", 0.3333, 1.0, 0.351], ["N", 0.1667, 0.1667, 0.351], ["N", 0.3333, 0.5, 0.351], ["N", 0.5, 0.8333, 0.351], ["N", 0.5, 0.3333, 0.351], ["N", 0.6667, 0.6667, 0.351], ["N", 0.8333, 1.0, 0.351], ["N", 0.6667, 0.1667, 0.351], ["N", 0.8333, 0.5, 0.351], ["N", 0.0, 0.8333, 0.351], ["N", 1.0, 0.3333, 0.351], ["H", 0.3333, 1.0, 0.33], ["H", 0.1667, 0.1667, 0.33], ["H", 0.3333, 0.5, 0.33], ["H", 0.5, 0.8333, 0.33], ["H", 0.6667, 0.6667, 0.33], ["H", 0.6667, 0.1667, 0.33], ["H", 0.8333, 0.5, 0.33], ["H", 0.0, 0.8333, 0.33], ["H", 1.0, 0.3333, 0.33], ["Ga", 0.9956, 0.4992, 0.003], ["Ga", 0.1653, 0.834, 0.0004], ["Ga", 0.9999, 0.0005, 0.9977], ["Ga", 0.1648, 0.3364, 0.9993], ["Ga", 0.3295, 0.6668, 0.9998], ["Ga", 0.3331, 0.1725, 0.9956], ["Ga", 0.5011, 0.502, 0.0005], ["Ga", 0.6668, 0.8312, 0.0033], ["Ga", 0.4987, 0.9994, 0.0021], ["Ga", 0.6628, 0.3334, 0.0023], ["Ga", 0.8345, 0.669, 0.0012], ["Ga", 0.829, 0.1609, 0.9992], ["N", 0.1643, 0.6678, 0.0138], ["N", 0.3318, 0.0039, 0.0117], ["N", 0.1665, 0.1705, 0.0114], ["N", 0.3319, 0.5015, 0.0124], ["N", 0.4944, 0.8295, 0.0144], ["N", 0.4959, 0.3321, 0.0141], ["N", 0.6678, 0.6651, 0.0142], ["N", 0.8367, 0.0009, 0.0139], ["N", 0.6663, 0.1675, 0.0135], ["N", 0.8306, 0.5004, 0.014], ["N", 0.001, 0.8356, 0.0138], ["N", 0.9958, 0.3296, 0.0129], ["Ga", 0.1671, 0.6678, 0.0539], ["Ga", 0.3328, 0.0016, 0.0528], ["Ga", 0.167, 0.167, 0.0523], ["Ga", 0.3331, 0.5001, 0.0532], ["Ga", 0.4986, 0.8323, 0.0541], ["Ga", 0.4983, 0.3323, 0.0536], ["Ga", 0.6669, 0.6659, 0.0541], ["Ga", 0.8353, 0.0009, 0.0536], ["Ga", 0.6673, 0.1669, 0.0538], ["Ga", 0.8327, 0.5004, 0.0542], ["Ga", 0.0003, 0.8344, 0.0536], ["Ga", 0.9994, 0.3316, 0.0534], ["N", 0.0, 0.5, 0.0667], ["N", 0.1667, 0.8333, 0.0667], ["N", 0.0, 0.0, 0.0667], ["N", 0.1667, 0.3333, 0.0667], ["N", 0.3333, 0.6667, 0.0667], ["N", 0.3333, 0.1667, 0.0667], ["N", 0.5, 0.5, 0.0667], ["N", 0.6667, 0.8333, 0.0667], ["N", 0.5, 0.0, 0.0667], ["N", 0.6667, 0.3333, 0.0667], ["N", 0.8333, 0.6667, 0.0667], ["N", 0.8333, 0.1667, 0.0667], ["Ga", 0.0, 0.5, 0.1071], ["Ga", 0.1667, 0.8333, 0.1071], ["Ga", 0.0, 0.0, 0.1071], ["Ga", 0.1667, 0.3333, 0.1071], ["Ga", 0.3333, 0.6667, 0.1071], ["Ga", 0.3333, 0.1667, 0.1071], ["Ga", 0.5, 0.5, 0.1071], ["Ga", 0.6667, 0.8333, 0.1071], ["Ga", 0.5, 0.0, 0.1071], ["Ga", 0.6667, 0.3333, 0.1071], ["Ga", 0.8333, 0.6667, 0.1071], ["Ga", 0.8333, 0.1667, 0.1071], ["N", 0.1667, 0.6667, 0.1203], ["N", 0.3333, 1.0, 0.1203], ["N", 0.1667, 0.1667, 0.1203], ["N", 0.3333, 0.5, 0.1203], ["N", 0.5, 0.8333, 0.1203], ["N", 0.5, 0.3333, 0.1203], ["N", 0.6667, 0.6667, 0.1203], ["N", 0.8333, 1.0, 0.1203], ["N", 0.6667, 0.1667, 0.1203], ["N", 0.8333, 0.5, 0.1203], ["N", 0.0, 0.8333, 0.1203], ["N", 1.0, 0.3333, 0.1203], ["Ga", 0.1667, 0.6667, 0.1606], ["Ga", 0.3333, 1.0, 0.1606], ["Ga", 0.1667, 0.1667, 0.1606], ["Ga", 0.3333, 0.5, 0.1606], ["Ga", 0.5, 0.8333, 0.1606], ["Ga", 0.5, 0.3333, 0.1606], ["Ga", 0.6667, 0.6667, 0.1606], ["Ga", 0.8333, 1.0, 0.1606], ["Ga", 0.6667, 0.1667, 0.1606], ["Ga", 0.8333, 0.5, 0.1606], ["Ga", 0.0, 0.8333, 0.1606], ["Ga", 1.0, 0.3333, 0.1606], ["N", 0.0, 0.5, 0.1738], ["N", 0.1667, 0.8333, 0.1738], ["N", 0.0, 0.0, 0.1738], ["N", 0.1667, 0.3333, 0.1738], ["N", 0.3333, 0.6667, 0.1738], ["N", 0.3333, 0.1667, 0.1738], ["N", 0.5, 0.5, 0.1738], ["N", 0.6667, 0.8333, 0.1738], ["N", 0.5, 0.0, 0.1738], ["N", 0.6667, 0.3333, 0.1738], ["N", 0.8333, 0.6667, 0.1738], ["N", 0.8333, 0.1667, 0.1738], ["Ga", 0.0, 0.5, 0.2142], ["Ga", 0.1667, 0.8333, 0.2142], ["Ga", 0.0, 0.0, 0.2142], ["Ga", 0.1667, 0.3333, 0.2142], ["Ga", 0.3333, 0.6667, 0.2142], ["Ga", 0.3333, 0.1667, 0.2142], ["Ga", 0.5, 0.5, 0.2142], ["Ga", 0.6667, 0.8333, 0.2142], ["Ga", 0.5, 0.0, 0.2142], ["Ga", 0.6667, 0.3333, 0.2142], ["Ga", 0.8333, 0.6667, 0.2142], ["Ga", 0.8333, 0.1667, 0.2142], ["N", 0.1667, 0.6667, 0.2273], ["N", 0.3333, 1.0, 0.2273], ["N", 0.1667, 0.1667, 0.2273], ["N", 0.3333, 0.5, 0.2273], ["N", 0.5, 0.8333, 0.2273], ["N", 0.5, 0.3333, 0.2273], ["N", 0.6667, 0.6667, 0.2273], ["N", 0.8333, 1.0, 0.2273], ["N", 0.6667, 0.1667, 0.2273], ["N", 0.8333, 0.5, 0.2273], ["N", 0.0, 0.8333, 0.2273], ["N", 1.0, 0.3333, 0.2273], ["H", 0.3333, 1.0, 0.2484], ["H", 0.1667, 0.1667, 0.2484], ["H", 0.3333, 0.5, 0.2484], ["H", 0.5, 0.8333, 0.2484], ["H", 0.6667, 0.6667, 0.2484], ["H", 0.6667, 0.1667, 0.2484], ["H", 0.8333, 0.5, 0.2484], ["H", 0.0, 0.8333, 0.2484], ["H", 1.0, 0.3333, 0.2484], ["O", 0.275, 0.6439, 0.9618], ["Y", 0.1563, 0.1769, 0.9336], ["Y", 0.1163, 0.6074, 0.6538], ["N", 0.0231, 0.9886, 0.9592], ["O", 0.0726, 0.5346, 0.6961], ["O", 0.024, 0.6745, 0.8212], ["O", 0.2309, 0.2941, 0.8484], ["O", 0.1822, 0.4148, 0.7996], ["O", 0.9974, 0.2724, 0.8863], ["O", 0.8431, 0.8275, 0.6905], ["O", 0.9934, 0.4872, 0.9646], ["O", 0.2834, 0.1152, 0.6554], ["Si", 0.1162, 0.2518, 0.7424], ["N", 0.9549, 0.4456, 0.6179], ["Y", 0.5691, 0.3429, 0.7008], ["O", 0.7586, 0.0786, 0.8847], ["O", 0.6742, 0.3199, 0.7404], ["Si", 0.8144, 0.0509, 0.7578], ["O", 0.6034, 0.9166, 0.9233], ["Y", 0.5653, 0.3438, 0.7784], ["Si", 0.0118, 0.3213, 0.7915], ["O", 0.7854, 0.981, 0.6495], ["N", 0.3689, 0.0236, 0.8425], ["Si", 0.4164, 0.9693, 0.7138], ["O", 0.234, 0.9241, 0.8959], ["Y", 0.0201, 0.1596, 0.8531], ["O", 0.7897, 0.1162, 0.9621], ["Si", 0.5116, 0.7381, 0.8468], ["Si", 0.8352, 0.5039, 0.6272], ["Si", 0.0081, 0.8336, 0.9512], ["O", 0.5706, 0.1099, 0.7069], ["Si", 0.7468, 0.8463, 0.7123], ["Si", 0.513, 0.3574, 0.9516], ["O", 0.6011, 0.7862, 0.8189], ["O", 0.4512, 0.5716, 0.8494], ["Si", 0.4568, 0.9525, 0.8289], ["O", 0.3578, 0.266, 0.6108], ["O", 0.1214, 0.8223, 0.6621], ["O", 0.4269, 0.2846, 0.7351], ["O", 0.0791, 0.6348, 0.8752], ["O", 0.7365, 0.5556, 0.7701], ["Si", 0.7668, 0.6336, 0.7408], ["O", 0.5006, 0.3564, 0.6613], ["O", 0.8968, 0.6564, 0.6129], ["O", 0.1949, 0.9335, 0.6132], ["O", 0.5328, 0.9318, 0.6545], ["O", 0.0726, 0.2902, 0.7126], ["O", 0.7222, 0.5471, 0.7114], ["Si", 0.4854, 0.3397, 0.8909], ["O", 0.3037, 0.0237, 0.7151], ["O", 0.2957, 0.3904, 0.6464], ["N", 0.9825, 0.1867, 0.767], ["Si", 0.8428, 0.2475, 0.8891], ["N", 0.9119, 0.23, 0.8201], ["O", 0.8323, 0.9973, 0.7277], ["Si", 0.3745, 0.0332, 0.8758], ["Si", 0.1856, 0.5979, 0.8906], ["O", 0.5197, 0.4972, 0.9634], ["O", 0.4262, 0.4154, 0.7899], ["Y", 0.8302, 0.4866, 0.9348], ["O", 0.2188, 0.5011, 0.8718], ["O", 0.83, 0.5554, 0.8591], ["O", 0.1492, 0.3614, 0.9592], ["Si", 0.4834, 0.8095, 0.6776], ["O", 0.2497, 0.402, 0.7512], ["Si", 0.0744, 0.8998, 0.8921], ["O", 0.4258, 0.6519, 0.7784], ["Si", 0.6546, 0.9679, 0.9543], ["N", 0.9575, 0.1819, 0.6137], ["O", 0.3681, 0.8381, 0.6927], ["O", 0.656, 0.3568, 0.9642], ["N", 0.3549, 0.2121, 0.9567], ["O", 0.0342, 0.0019, 0.6443], ["O", 0.4034, 0.6551, 0.6633], ["O", 0.6306, 0.0581, 0.8338], ["Si", 0.7097, 0.2101, 0.7277], ["O", 0.3958, 0.1728, 0.8925], ["O", 0.5047, 0.5883, 0.6156], ["O", 0.602, 0.8188, 0.8743], ["Si", 0.3039, 0.1267, 0.74], ["Y", 0.9363, 0.7048, 0.6924], ["Si", 0.0002, 0.3654, 0.6965], ["Si", 0.675, 0.0255, 0.6382], ["O", 0.159, 0.1291, 0.7394], ["O", 0.6839, 0.3931, 0.6149], ["O", 0.991, 0.7933, 0.9181], ["O", 0.723, 0.1267, 0.7529], ["O", 0.3794, 0.4017, 0.892], ["O", 0.6375, 0.9813, 0.6059], ["Y", 0.343, 0.8656, 0.9325], ["Si", 0.3758, 0.5527, 0.6359], ["O", 0.7517, 0.1948, 0.6414], ["O", 0.0073, 0.8213, 0.8636], ["O", 0.5814, 0.3799, 0.8642], ["O", 0.1894, 0.7962, 0.7706], ["O", 0.5786, 0.3967, 0.9194], ["Y", 0.9866, 0.6259, 0.778], ["Si", 0.3604, 0.2791, 0.644], ["O", 0.4292, 0.9108, 0.7429], ["O", 0.2712, 0.5961, 0.6188], ["O", 0.9371, 0.7138, 0.7381], ["O", 0.7828, 0.2958, 0.8614], ["Si", 0.5435, 0.8113, 0.7893], ["Si", 0.1369, 0.5007, 0.9507], ["Si", 0.9208, 0.2905, 0.6336], ["O", 0.6994, 0.9138, 0.7754], ["O", 0.8749, 0.5361, 0.6597], ["Si", 0.3273, 0.4754, 0.7807], ["O", 0.009, 0.3424, 0.6625], ["O", 0.1545, 0.8322, 0.9609], ["O", 0.489, 0.9982, 0.8916], ["Si", 0.6067, 0.9476, 0.8908], ["O", 0.6585, 0.8358, 0.9666], ["O", 0.6972, 0.7321, 0.7374], ["Si", 0.9928, 0.6729, 0.8524], ["Si", 0.3186, 0.44, 0.8636], ["O", 0.0998, 0.5115, 0.9189], ["O", 0.8583, 0.9006, 0.6048], ["O", 0.836, 0.2836, 0.7055], ["Si", 0.7195, 0.4007, 0.8483], ["O", 0.3233, 0.7236, 0.9033], ["O", 0.4062, 0.7998, 0.845], ["O", 0.9707, 0.4268, 0.7773], ["O", 0.6044, 0.8305, 0.6982], ["O", 0.0761, 0.0464, 0.8945], ["Si", 0.756, 0.2167, 0.827], ["Si", 0.9153, 0.0176, 0.6292], ["Si", 0.1592, 0.9627, 0.6441], ["O", 0.5118, 0.9744, 0.9645], ["N", 0.6984, 0.3295, 0.8169], ["Si", 0.3466, 0.9148, 0.7708], ["N", 0.455, 0.907, 0.795], ["O", 0.8028, 0.3126, 0.914], ["O", 0.3531, 0.0735, 0.768], ["O", 0.8767, 0.6848, 0.9633]]}, "definitions": "The barrier for holes is the channel's valence edge less the insulator's, and that for electrons is the insulator's conduction edge less the channel's. By our own rule, the glass's valence edge passes over one filled level for every 20 anions, which in oxides usually puts it 0.2 to 0.7 eV under the highest, and with nitrogen can put it further. Its conduction edge passes over up to as many empty levels that are spread over fewer than ten atoms.", "run_times": ["r²SCAN and HSE06 on the channel's crystal (4 atoms): 11 s on 16 vCPUs (Intel Xeon).", "melt, quench and vibrations of the glass with PET-MAD, 6 runs (112 atoms): 1,981 to 2,638 s each on 4 vCPUs (AMD EPYC).", "r²SCAN relaxation of the glass in the DFT code, 6 runs (112 atoms): 280 to 476 s each on 16 vCPUs (Intel Xeon).", "levels of the glass in the DFT code, once with HSE06 and twice with dielectric-dependent PBE0, 6 runs (112 atoms): 243 to 401 s each on 16 vCPUs (Intel Xeon).", "melt and quench of the insulator on the channel with PET-MAD, 10 runs (303 atoms): 798 to 1,697 s each on 16 vCPUs (AMD EPYC, Intel Xeon).", "r²SCAN relaxation of the stack in the DFT code, 10 runs (393 atoms): 479 to 1,305 s each on 16 vCPUs (Intel Xeon)."]}